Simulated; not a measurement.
{"step": "CH3CH2OH* → CH3CHOH* + H*", "covered_by": "dmbd*, 2 in the cell, or 1.3 a nm²", "abbreviations": {"dmbd": "2,3-dimethylbutadiene, C6H10"}, "face": "Ru(0001)", "about": "Part of a network of reactions for the thermal atomic layer deposition of Ru on itself. The slab was cut from the crystal at rev-vdW-DF2's lattice (a = 2.711, c = 4.276 Å), and is 6.4 Å thick, with its lowest 50% of atoms held. In rev-vdW-DF2's tests of this slab with Cl, CO and an adatom, a finer k-mesh than the energies' moved an energy of adsorption by up to 0.01 eV (0.5%), a wider cell (where the site was the same) by 0.01 eV (0.6%), and more held layers by 0.07 eV (3.3%), where the percentages are of those energies' mean size.", "method": "Plane-wave PAW DFT in our DFT code. rev-vdW-DF2 made the structures and vibrations, from starts that learned potentials proposed, and r²SCAN+rVV10, optB88-vdW and RPBE are single points on those structures. optB88-vdW is close kin to rev-vdW-DF2, so their agreement shows little. RPBE has no dispersion, so it binds large fragments too weakly, to the slab and to each other. A star marks what is adsorbed. Energies are electronic, with no zero-point energy unless they say so. PET-MAD ran with D3 dispersion. The slab is Ru100, with its lowest 50 atoms held, in a cell of 1.59 nm² by 25 Å, with a dipole correction. Its k-mesh is 2×2 shifted for structures and 3×3 shifted for energies, which are extrapolated from a Gaussian smearing of 0.2 eV. Each energy had a search for lower electronic states. rev-vdW-DF2's also tested for a magnet, and the other methods have spin only where it found one. In a bond or a structure the slab's atoms are marked (s) and the layer's (l), and z is from the slab's highest atom under the layer alone. Atoms count as bonded within 1.22 times the sum of their covalent radii plus 0.1 Å, and hollows of different stacking aren't told apart. Wavenumbers are with the slab held still, so by the reduced mass the stretch of a bond to one of its atoms is too low, by up to about half where that atom is much the lighter. The layer is held still too, so the stretch of a heavy atom's bond to one of its light atoms can be several times too low. The layer's copies are spectators, and whatever the equation names is added to them. Every structure has that same count, which stay whole on the slab but are arranged anew, and its energy is taken against the layer alone, as its own search arranged it, which needn't be the lowest way. What is added can squeeze the spectators into the rest of a small cell, which can cost more than on a wide face at this coverage. Only a metal atom that is added, bare or in a complex, may bond to spectators, and not if one of its ligands is their like. Any other bond to one counts as another species, and so as another step. Whether such a layer would form, or last at a process's temperature, isn't tested here. Each reactant and product is at its lowest found, in a cell of its own with the whole layer.", "the_layer_alone_in_rev-vdW-DF2": {"copies_by_their_bonds": {"C to 1 Ru (×2); C to 2 Ru; C to 3 Ru; H to 1 Ru (×2)": 1, "C to 1 Ru (×3); C to 3 Ru": 1}}, "search": "The learned potential PET-MAD began 18 scans and 40 guesses with the bonds half made, tried tops in 112 further arrangements of the spectators, and refined the lowest. DFT tried 3 of its lowest paths, and a lower one may exist. Moves between sites, of the spectators too, are taken to be faster than the step.", "known_errors": ["Against 15 barriers of small molecules on Ru, Rh, Ir and NiAl, derived from measurements (three are those of functionals that match molecular beams, one of them RPBE), the mean absolute error was 0.41 eV (46% of the mean size) in rev-vdW-DF2, 0.50 (55%) in r²SCAN+rVV10, 0.35 (39%) in optB88-vdW and 0.16 (18%) in RPBE. On average rev-vdW-DF2 put the 7 from the gas 0.56 eV (77%) too low, the 5 splittings on the surface 0.29 eV (31%) too low and the 3 recombinations 0.28 eV (22%) too high. In rev-vdW-DF2, 29 differences between them of over 0.2 eV (0.87 on average) were 58% off, and 86% had the right sign. So rev-vdW-DF2 missed our pass mark (0.2 eV and 25%, with differences under 50% off and 85% right in sign). RPBE met it. Trends between faces are barely tested. No measured case had a halogen, a precursor or a large ligand, or was on Mo or a silicide.", "That check is of clean faces. Among spectators only two values were checked, water's binding among O on Ru and CO's barrier to burning among O on Rh (with 0.44 of a layer, against the measured 0.5), and the mean absolute error was 0.18 eV (20% of the mean size) in rev-vdW-DF2, 0.33 (37%) in r²SCAN+rVV10, 0.18 (21%) in optB88-vdW and 0.27 (30%) in RPBE. These are too few for a pass.", "A lower arrangement may exist. A fragment that is no step's reactant has seldom had such a start.", "Of 161 random states and tops on covered faces, a search twice as long from another seed found one lower by over 0.1 eV for 29 (18%), by 1.12 eV at most, and only a higher one for 25. It found one for 1 of the 2 that had none.", "In 14 random cases with no spin in the narrower cells, VASP's r²SCAN+rVV10 gave the saddles' heights over their two ends within 0.008 eV of this program's on average (1.0% of their mean size), and 0.04 eV at worst."], "outcome": "The top is a saddle that was converged on DFT's forces, with a negative curvature along its mode. DFT relaxations from its two sides gave the structures before and after it. Those could stop at 0.05 eV/Å, so either may be a shelf and no true minimum.", "top_above_the_reactants_eV": {"covered": {"rev-vdW-DF2": 0.75, "r²SCAN+rVV10": 0.77, "optB88-vdW": 0.84, "RPBE": 0.91, "range": "0.16 eV, 20% of their mean size (0.09 eV without RPBE)"}, "clean": {"rev-vdW-DF2": 0.63, "r²SCAN+rVV10": 0.63, "optB88-vdW": 0.75, "RPBE": 0.83}}, "top_above_the_free_molecule_eV": {"covered": {"rev-vdW-DF2": 0.0, "r²SCAN+rVV10": -0.14, "optB88-vdW": 0.04, "RPBE": 1.03, "range": "1.17 eV, 387% of their mean size (0.18 eV without RPBE)", "signs": "differ"}, "clean": {"rev-vdW-DF2": -0.2, "r²SCAN+rVV10": -0.39, "optB88-vdW": -0.12, "RPBE": 0.8}}, "top_above_the_products_eV": {"covered": {"rev-vdW-DF2": 0.9, "r²SCAN+rVV10": 1.0, "optB88-vdW": 0.84, "RPBE": 0.66, "range": "0.34 eV, 40% of their mean size (0.16 eV without RPBE)"}, "clean": {"rev-vdW-DF2": 0.86, "r²SCAN+rVV10": 0.94, "optB88-vdW": 0.82, "RPBE": 0.73}}, "reaction_energy_eV": {"covered": {"rev-vdW-DF2": -0.15, "r²SCAN+rVV10": -0.23, "optB88-vdW": 0.01, "RPBE": 0.25, "range": "0.48 eV, 300% of their mean size (0.24 eV without RPBE)", "signs": "differ, but only by RPBE's"}, "clean": {"rev-vdW-DF2": -0.22, "r²SCAN+rVV10": -0.31, "optB88-vdW": -0.07, "RPBE": 0.09}}, "rise_of_the_top_from_the_clean_face_eV": {"rev-vdW-DF2": 0.2, "r²SCAN+rVV10": 0.25, "optB88-vdW": 0.16, "RPBE": 0.23, "range": "0.09 eV, 43% of their mean size (0.09 eV without RPBE)", "signs": "agree"}, "rates": {"about": "By transition-state theory, at kT/h over the highest in free energy of the top and the two sides, with no tunnelling, diffusion or count of equivalent paths. Where two fragments meet, a constant is per site, and is to be multiplied by both coverages. The adsorbate's atoms vibrate harmonically on a rigid slab, with imaginary modes and those under 50 cm⁻¹ raised to that, which understates the entropy of what is loosely bound. They leave out the layer's own vibrations and the entropy of its arrangements.", "°C": [200, 300, 400], "forward": {"rev-vdW-DF2_zero_point_change_to_the_top_eV": -0.16, "rev-vdW-DF2_prefactor_over_the_top_at_300_°C_per_s": "1.8e+12", "log10_rate_constant_per_s": {"rev-vdW-DF2": [6.0, 7.1, 7.9], "r²SCAN+rVV10": [5.7, 6.9, 7.7], "optB88-vdW": [4.9, 6.3, 7.2], "RPBE": [4.2, 5.6, 6.7], "range": [1.8, 1.5, 1.2], "range_without_RPBE": [1.1, 0.8, 0.7]}}, "backward": {"rev-vdW-DF2_zero_point_change_to_the_top_eV": 0.01, "rev-vdW-DF2_prefactor_over_the_top_at_300_°C_per_s": "2.3e+13", "log10_rate_constant_per_s": {"rev-vdW-DF2": [3.7, 5.4, 6.7], "r²SCAN+rVV10": [2.6, 4.5, 5.9], "optB88-vdW": [4.3, 5.9, 7.1], "RPBE": [6.2, 7.5, 8.4], "range": [3.6, 3.0, 2.5], "range_without_RPBE": [1.7, 1.4, 1.2]}}, "from_the_gas": {"about": "Of an ideal gas that is trapped at every collision, and then either leaves or takes this step, on 15 sites a nm². It assumes a free way to where the path begins, which may be a ready hole in the layer, so the real chance may be orders of magnitude lower.", "collisions_per_site_and_s_at_10_Pa": [12000.0, 11000.0, 10000.0], "log10_chance_per_collision_if_the_way_in_is_free": {"rev-vdW-DF2": [-3.2, -3.3, -3.3], "r²SCAN+rVV10": [-1.7, -2.0, -2.2], "optB88-vdW": [-3.5, -3.6, -3.5], "RPBE": [-14.1, -12.3, -11.0], "range": [12.4, 10.3, 8.8], "range_without_RPBE": [1.8, 1.6, 1.3]}}}, "in_rev-vdW-DF2": {"apart": {"CH3CH2OH*": "O to 1 Ru", "CH3CHOH*": "C to 2 Ru; H to 1 Ru; O to 1 Ru", "H*": "H to 3 Ru"}, "along_the_path": {"before": {"eV_against_the_top_on_the_structures_mesh": -0.67, "parting_C5–H7_Å": 1.11, "bonded": "O to 1 Ru"}, "top": {"eV_against_the_top_on_the_structures_mesh": 0.0, "parting_C5–H7_Å": 1.5, "bonded": "C to 1 Ru; H to 1 Ru; O to 1 Ru"}, "after": {"eV_against_the_top_on_the_structures_mesh": -0.83, "parting_C5–H7_Å": 2.73, "bonded": "C to 2 Ru; H to 1 Ru; H to 3 Ru; O to 1 Ru"}}, "at_the_top": {"bonds_to_the_slab_Å": {"C5–Ru(s)": [2.33], "H7–Ru(s)": [1.7], "O8–Ru(s)": [2.33]}, "own_bonds_Å": {"C1–H2": 1.1, "C1–H3": 1.1, "C1–H4": 1.1, "C1–C5": 1.52, "C5–H6": 1.1, "C5–O8": 1.45, "O8–H9": 0.99}, "bader_charge_e": -0.17, "bader_charges_e": {"C1": 0.03, "H2": 0.01, "H3": 0.01, "H4": 0.0, "C5": 0.29, "H6": 0.05, "H7": -0.05, "O8": -1.04, "H9": 0.54}, "work_function_eV": {"the_layer_alone": 4.05, "with_it": 3.8}, "wavenumbers_cm-1": "921i 66 95 124 211 235 257 374 457 517 610 799 907 1008 1036 1069 1220 1315 1346 1421 1433 1747 2917 2950 2985 3003 3369", "to_the_nearest_spectators_Å": ["H3–H(l) 2.57", "H6–H(l) 3.04"], "structure_Å": "C1 0.00 0.00 3.38; H2 -0.55 0.18 4.32; H3 0.39 -1.03 3.39; H4 0.86 0.69 3.34; C5 -0.92 0.18 2.19; H6 -1.76 -0.53 2.23; H7 0.24 0.32 1.24; O8 -1.53 1.49 2.16; H9 -0.81 2.17 2.21; Ru(s) -0.58 -0.43 -0.05; Ru(s) -1.95 1.90 -0.09; H(l) 1.11 -2.96 1.85; H(l) -4.67 -0.09 2.96"}}, "notes": ["Some of the clean face's values are from a cell of another width.", "In RPBE the reactant lies above the free molecule at this structure, so barriers and rates from that state mean little there."], "doubts": ["The barrier to getting through the layer from the gas has no estimate here, and may be what limits this step."], "run_times": ["a search for a fragment's layers with the learned potential PET-MAD (212 atoms): 4,407 s on 16 vCPUs (AMD EPYC).", "anneals by molecular dynamics, and relaxations with a learned potential, and not DFT (132 atoms): 113 s on one shared H100.", "relaxations with a learned potential, and not DFT (132 atoms): 1 s on one shared H100.", "rev-vdW-DF2 relaxation of a slab in our DFT code, 4 runs (132 atoms): 158 to 423 s each on 16 vCPUs (AMD EPYC).", "a run of our DFT code that needed more memory (132 atoms): 815 s on 16 vCPUs (AMD EPYC).", "rev-vdW-DF2 single point on a slab in our DFT code, with a search for lower electronic states (132 atoms): 463 s on 32 vCPUs (AMD EPYC).", "a search for a fragment's poses with the learned potential PET-MAD (109 atoms): 677 s on 16 vCPUs (AMD EPYC).", "a search for a step's saddles with the learned potential PET-MAD, 2 runs (109 to 141 atoms): 1,809 to 2,238 s each on 16 vCPUs (AMD EPYC, Intel Xeon).", "a search for a fragment's poses among spectators with the learned potential PET-MAD (141 atoms): 581 s on 16 vCPUs (Intel Xeon).", "rev-vdW-DF2 search for a saddle and its ends in our DFT code, with the learned potential PET-MAD choosing the steps (141 atoms): 3,142 s on 16 vCPUs (Intel Xeon).", "r²SCAN+rVV10 single point on a slab in our DFT code, with a search for lower electronic states, 2 runs (132 to 141 atoms): 349 to 559 s each on 16 vCPUs (AMD EPYC, Intel Xeon).", "optB88-vdW single point on a slab in our DFT code, with a search for lower electronic states, 2 runs (132 to 141 atoms): 102 to 151 s each on 16 vCPUs (AMD EPYC).", "RPBE single point on a slab in our DFT code, with a search for lower electronic states, 2 runs (132 to 141 atoms): 103 to 200 s each on 16 vCPUs (AMD EPYC, Intel Xeon).", "rev-vdW-DF2 single point on a slab in our DFT code, with a search for lower electronic states, 2 runs (132 to 141 atoms): 83 to 857 s each on 16 vCPUs (AMD EPYC).", "rev-vdW-DF2 force constants of an adsorbate by finite differences in our DFT code, 2 runs (141 atoms): 810 to 1,867 s each on 16 vCPUs (AMD EPYC, Intel Xeon)."]}